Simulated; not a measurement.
{"formula": "MgCr3VS8", "space_group": "R3m", "property": "band gap and magnetic moments under pressure", "method": {"name": "r²SCAN, from cells of slightly less and more volume with the shape and atoms relaxed, at 0 K", "program": "dft", "known_error": "In our tests of r²SCAN on nine mostly stiff crystals without moments, the gap's dE/d ln V was on average 1.0 eV from the measured one and its dE/dP 7 meV per GPa, though a soft crystal's error per GPa can be many times that, and those tests say nothing of a magnet's slopes."}, "notes": ["The remaining notes are on the crystal's structure and ground state.", "r²SCAN can choose the wrong magnetic order, or give one to a crystal that really has none."], "caution": "Some of these results are doubtful; see the notes after them.", "values": {"gap_slope_with_pressure_meV_per_GPa": 17.2, "gap_slope_with_log_volume_eV": -1.13, "least_direct_gap_slope_with_log_volume_eV": -0.47, "log_moment_slope_with_log_volume": 0.22, "hydrostatic_bulk_modulus_GPa": 65.9}, "structure": {"cell": {"a": 7.093, "c": 16.828}, "sites": [["Mg", "3a", 0, 0, 0], ["Cr", "9b", 0.1622, 0.8378, 0.4538], ["V", "3a", 0, 0, 0.5966], ["S", "3a", 0, 0, 0.3766], ["S", "3a", 0, 0, 0.8594], ["S", "9b", 0.1464, 0.8536, 0.7053], ["S", "9b", 0.1724, 0.8276, 0.2025]], "relaxed_in": "r²SCAN", "starting_structure": "a calculated one from the Materials Project"}, "ground_state": {"method": "r²SCAN", "program": "dft", "energy_above_hull_meV_per_atom": 42, "band_gap_eV": 0.68, "magnetic_order": "ferromagnetic"}, "notes_on_the_results": {"notes": ["With 2% less and more volume (steps of 0.02 in ln V), and the shape and atoms relaxed, in the same magnetic order, the pressure changes by +1.38 and −1.26 GPa, which is a bulk modulus of 65.9 GPa. Each 1% of volume changes a by 0.32% and c by 0.36%.", "The r²SCAN gap changes by +21 meV when squeezed and by −24 meV when stretched, so dE/d ln V is −1.13 eV and dE/dP is 17.2 meV per GPa.", "The least direct gap changes by +9 meV when squeezed and by −9 meV when stretched, so its dE/d ln V is −0.47 eV and its dE/dP is 7.2 meV per GPa.", "The integral of the spin density's size, which is 0.86 μB per atom, changes by −0.44% when squeezed and by +0.42% when stretched, so d ln m/d ln V is 0.22. The net moment doesn't change.", "A slope of under 1 eV in the volume is within the method's error, so even its sign is unsure.", "The remaining notes are on the crystal's structure and ground state.", "Without a U, the gap in r²SCAN of a compound with moments on an open d shell can be several times too narrow."]}, "run_times": {"this_property": ["r²SCAN relaxation in a fixed cell, 5 runs (13 atoms, 196 k-points, spin-polarised): from 20 s (3 steps) to 38 s (5 steps) on 16 vCPUs (AMD EPYC), summing to 2.3 min.", "r²SCAN single point with band energies, 3 runs (13 atoms, 196 k-points, bands at 27 k-points, spin-polarised): 15 to 16 s each on 16 vCPUs (AMD EPYC), summing to 46 s.", "Together these used 49 vCPU-minutes."]}}